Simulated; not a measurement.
{"material": "amorphous La₅₀Nb₁₉Hf₁₇Bi₁₄ oxide", "nominal_atomic_percent": {"Bi": 5.05, "Hf": 6.13, "La": 18.02, "Nb": 6.85, "O": 63.96}, "how_its_cells_were_made": "The learned potential PET-MAD-S 1.6 cooled 6 melts of about 100 atoms (starting temperature 3200 to 4000 K) at 70 to 250 K/ps, with its pressure corrected to DFT's, to 45% of their starting temperature, and then to 300 K in a few ps. VASP, in r²SCAN+rVV10 without spin, then relaxed each glass's atoms and volume at 0 K. Springs kept the hot anions from pairing. So fast a quench leaves more disorder than a real glass has, and the composition may really crystallise or unmix.", "cell": "Number 2 of 6. One cell's values scatter about the glass's.", "atoms_in_the_cell": {"Bi": 5, "Hf": 6, "La": 18, "Nb": 7, "O": 64}, "structure": {"method": "A learned potential's quench, last relaxed in r²SCAN+rVV10 by our DFT code.", "cubic_cell_side_angstrom": 11.605, "positions_angstrom": {"Bi": [[8.63, 2.26, 2.19], [1.18, 10.72, 4.79], [6.75, 1.72, 9.22], [3.87, 0.54, 10.41], [10.13, 1.69, 9.71]], "Hf": [[11.19, 8.14, 6.21], [4.69, 2.61, 6.72], [6.96, 4.67, 11.32], [0.11, 2.38, 3.57], [6.49, 5.19, 7.74], [3.56, 4.38, 9.27]], "La": [[10.16, 5.44, 0.34], [3.41, 5.75, 0.96], [0.8, 7.7, 2.79], [6.84, 8.17, 1.72], [4.95, 8.19, 9.81], [9.55, 10.43, 3.39], [8.54, 7.65, 9.29], [10.7, 5.01, 8.18], [2.38, 5.52, 6.15], [6.22, 11.25, 4.66], [1.27, 7.44, 10.17], [0.4, 11.52, 0.82], [6.09, 4.67, 3.58], [1.25, 1.85, 7.55], [9.06, 10.65, 7.16], [8.98, 2.5, 5.93], [4.03, 10.27, 7.28], [7.15, 7.84, 5.65]], "Nb": [[3.62, 9.4, 1.33], [0.97, 10.34, 8.84], [9.77, 5.62, 3.96], [1.08, 3.4, 11.33], [3.01, 2.99, 3.95], [8.28, 10.52, 11.16], [3.8, 8.06, 4.47]], "O": [[8.44, 1.14, 8.14], [7.86, 3.02, 10.38], [6.63, 3.11, 7.26], [2.74, 2.98, 6.0], [9.9, 0.01, 11.5], [0.42, 6.43, 6.82], [1.39, 3.99, 4.12], [5.67, 4.64, 9.72], [2.44, 0.09, 8.99], [10.63, 6.7, 9.98], [2.7, 6.59, 3.83], [4.9, 10.57, 9.53], [1.36, 8.59, 5.12], [2.89, 10.85, 0.37], [0.56, 9.89, 10.57], [4.25, 9.89, 4.95], [5.37, 7.38, 3.71], [2.14, 7.94, 0.77], [11.46, 1.7, 5.38], [7.51, 9.33, 3.85], [11.24, 0.09, 8.42], [5.74, 5.25, 1.15], [1.69, 4.4, 8.48], [4.69, 7.93, 0.58], [9.22, 8.17, 6.9], [3.86, 7.51, 6.23], [0.87, 1.72, 10.41], [10.66, 2.77, 7.81], [9.79, 4.83, 5.67], [3.84, 2.39, 8.61], [8.0, 6.31, 11.27], [1.79, 11.05, 6.75], [10.73, 0.84, 2.7], [6.58, 5.54, 5.77], [8.3, 4.07, 1.21], [5.22, 10.05, 2.0], [2.13, 1.5, 3.32], [4.85, 2.87, 4.68], [6.73, 9.98, 6.56], [2.79, 9.19, 2.99], [3.01, 3.61, 11.14], [3.77, 4.1, 2.67], [6.36, 7.22, 8.2], [8.37, 5.35, 8.36], [7.42, 2.74, 3.81], [11.56, 9.78, 2.36], [4.95, 0.68, 6.49], [8.47, 0.33, 5.12], [2.59, 8.97, 8.88], [8.11, 6.15, 3.38], [10.92, 3.81, 10.5], [10.96, 5.8, 2.47], [8.97, 10.0, 9.47], [4.35, 4.75, 7.38], [8.54, 9.74, 1.3], [1.05, 5.36, 0.14], [7.12, 0.32, 11.02], [0.01, 8.94, 8.02], [10.42, 7.36, 4.44], [9.99, 3.47, 3.41], [0.62, 2.74, 1.38], [7.06, 8.9, 10.9], [10.8, 10.11, 5.46], [3.4, 6.28, 10.11]]}}, "density": {"method": "The volume that VASP's r²SCAN+rVV10 gave after the learned potential's quench.", "known_error": "It was 4% from the measured density (root mean square) in 45 oxide glasses and dense films.", "g_per_cm3": 6.68}, "thermal_conductivity": {"method": "Calculated by the harmonic theory of Allen and Feldman, in r²SCAN+rVV10 without spin, by our plane-wave PAW DFT code. That relaxed the cell's atoms again at its volume, to 0.003 eV/Å, and found its force constants by perturbation theory, at 500 eV and Γ. They were interpolated to 4×4×4 wavevectors, with the long-ranged forces of the Born charges. A mode's diffusivity sums its couplings to the others by the heat flux, and we gave that sum's delta function a Gaussian's standard deviation of 0.89 meV, which is four spacings of the lower half of the modes. The modes have Bose–Einstein statistics, and the structure is frozen at every temperature. Anharmonicity, the long free paths of sound waves, any electrons' heat and a film's interfaces are left out.", "known_error": "It usually reads low, and it failed its check on films. For about 55 bulk oxide glasses at room temperature, it gave a median 0.8 of the measured value, and 0.65 to 1.1 for eight in ten. About a quarter of those were measured as diffusivities, which we multiplied by our own heat capacities. For 19 oxide and nitride films the median was 0.8 too, but that range was 0.5 to 1.6, and it predicted the changes between one laboratory's films no better than assuming none. In–Zn and In–Ga–Zn oxides read 0.45 to 0.75, and no oxide of Hf or Zr could be checked. Other temperatures are nearly unchecked, and the cold values can be much lower still, as Si₃N₄'s was at 100 K.", "at_300_k_w_per_m_k": 0.705, "along_x_y_and_z_at_300_k_w_per_m_k": [0.701, 0.712, 0.701], "by_temperature_w_per_m_k": {"100 K": 0.387, "150 K": 0.513, "200 K": 0.602, "250 K": 0.663, "300 K": 0.705, "400 K": 0.757, "500 K": 0.785, "600 K": 0.801}}, "dielectric_response": {"method": "Perturbation theory in r²SCAN+rVV10 by our DFT code, on a shifted 2×2×2 mesh, with the ions' part from the harmonic modes at Γ. One soft mode can dominate that part in a cell.", "known_error": "These weren't themselves checked against measurements. In 356 oxide cells both constants were a median 2% above those of a method in VASP, whose static constant erred by about 25% against measured oxides. That one was 1.6 to 1.8 times too high for five of nine films with much La or Zr, and only 0.4 to 0.6 of the four highest measured constants, those of Nb₂O₅, SrTa₂O₆, LaLuO₃ and a bismuth borate.", "electronic_dielectric_constant": 4.37, "static_dielectric_constant": 26.0, "mean_born_charges_e": {"Bi": 3.82, "Hf": 5.0, "La": 4.24, "Nb": 5.24, "O": -2.53}}, "notes_on_the_results": {"remarks": ["1 of the 6 melts showed Bragg peaks at first, and ended amorphous only when cooled again, faster."]}, "run_times": ["r²SCAN+rVV10 relaxation, perturbation theory with a field and Allen–Feldman sums in our DFT code (100 atoms): 939 s on 16 vCPUs (AMD EPYC)."]}